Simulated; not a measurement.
{"formula": "AgHg2AlS4", "space_group": "I-42m", "property": "point defect", "of": {"defect": "Si on Al's site"}, "method": {"name": "r²SCAN supercell at one k-point, searched from several starting structures in PBEsol, corrected for its size, and set against HSE06's band edges", "program": "VASP 6.6.1, with our DFT code for the band edges and the permittivity, and pydefect 0.10.1 for the correction", "known_error": "Twenty donors' levels were 0.15 eV from measured ones on average, but the seven deeper than 0.1 eV were 0.4 off and the worst 1.4; formation energies were 0.5 eV off for Schottky and Frenkel pairs, nearly all in halides, and a like calculation of neutral oxygen vacancies was 0.8 eV off."}, "notes": ["Charges from +1 to −1 were calculated, in a supercell of 48 atoms whose images lie 10.8 Å apart. There, at one mean-value k-point, away from Γ, VASP relaxed ten defect structures with PBEsol, and then, with r²SCAN, the best at each charge that the defect held. A relaxation stops, often at its first step in the second functional, once it is predicted to gain under 4 meV more in the first or 8 meV in the second, and that gain is counted. One that runs out of steps may have up to 50 meV left. The size correction (after Kumagai and Oba) uses a static permittivity of 12.3 to 17.8 by axis.", "Only the nearest neighbours are listed, so longer bonds may be left out.", "The remaining notes are on the crystal's structure and ground state.", "r²SCAN puts Cu's and Ag's filled d levels too high, so such a compound's gap is typically 0.6 to 1.1 eV too narrow, and can close."], "caution": "Some of these results are doubtful; see the notes after them.", "values": {"host_band_gap_eV": 1.57, "stable_charges": [1, 0], "transition_levels": [{"charges": "+1/0", "above_valence_band_eV": 1.56, "below_conduction_band_eV": 0.01, "kind": "shallow donor"}], "formation_energy_with_fermi_level_at_valence_band_top_eV": {"+1": -1.15, "0": 0.41}, "formation_energy_with_fermi_level_in_mid_gap_eV": -0.37, "growth_for_these_energies": {"favours_the_defect": "most", "chemical_potentials_from_elements_at_0_K_eV": {"Si": -1.32, "Al": -2.61}, "in_equilibrium_with": ["the phases into which the crystal would decompose, in its place", "elemental Hg", "solid HgS from the Materials Project", "solid AgAlS₂ from the Materials Project", "solid SiS₂ from the Materials Project", "solid Ag₂HgSiS₄ (structure by analogy)"]}}, "structure": {"cell": {"a": 5.837, "c": 11.056}, "sites": [["Ag", "2a", 0, 0, 0], ["Hg", "4d", 0, 0.5, 0.25], ["Al", "2b", 0, 0, 0.5], ["S", "8i", 0.2283, 0.2283, 0.3865]], "relaxed_in": "r²SCAN", "starting_structure": "a calculated one, made by putting other elements into a structure from the Materials Project or the Crystallography Open Database and relaxing it with the learned potential PET-OMat"}, "ground_state": {"method": "r²SCAN", "program": "our DFT code", "energy_above_hull_meV_per_atom": 22, "magnetic_order": "none"}, "notes_on_the_results": {"notes": ["Aligned by the mean electrostatic potential, HSE06's valence-band top lies 0.49 eV below r²SCAN's, and its conduction-band bottom 0.21 eV above r²SCAN's, whose gap is 0.86 eV with the supercell's settings. These values leave out spin–orbit coupling, which narrows the ground state's gap by 0.03 eV. Unless it is said below, a deep level stays put while those edges move, so its depth changes by that edge's shift.", "The level (+1/0) is shallow: no deeper state of its electron was found by a search that began in PBEsol, and a hydrogen-like model with a calculated band mass of 0.16 free-electron masses binds it by under 0.01 eV.", "At a charge of +1, it has 4 S at 2.15 Å, where Al had 4 S at 2.26 Å.", "These energies put the crystal 22 meV per atom above its competing phases of other formulas, which is within the functional's error, so it is taken as level with them, which narrows the chemical potentials' range or fixes them.", "At a charge of −1 the extra electrons spread widely from each of the search's usual starting structures that settled in PBEsol, whose conduction band lies too low. So three distorted starting structures were relaxed again at a k-point where that band lies 0.63 eV higher. The lowest structure that kept those electrons localised was relaxed in r²SCAN at the usual k-point, and kept them there too.", "With the Fermi level at the valence-band top, the formation energy is 4.11 eV at a charge of −1. By these runs that charge is never stable, and in a larger cell the defect may not keep it.", "With the Fermi level less than 1.15 eV above the valence-band top its energy is below zero, so it would form until it had pushed the Fermi level back."]}, "run_times": {"this_property": ["Our DFT code, HSE06 single point with band energies (8 atoms, 75 k-points, bands at 2 k-points): 39 s on 16 vCPUs (AMD EPYC).", "Our DFT code, r²SCAN single point with band energies (8 atoms, 5×5×5 k-mesh, bands at 4 k-points): 10 s on 4 vCPUs (AMD EPYC).", "Our DFT code, r²SCAN DFPT Γ-point phonons, permittivity and Born charges with their ground state (8 atoms, 147 k-points, 8×8×8 k-mesh for the density and further k-points of its own for the field's response): 38 s on 16 vCPUs (AMD EPYC).", "Our DFT code, r²SCAN DFPT Γ-point phonons with their ground state (8 atoms, 432 k-points): 45 s on 16 vCPUs (AMD EPYC).", "pydefect, finite-size charge corrections, 10 runs: 2 to 3 s each on 4 vCPUs (Intel Xeon), summing to 22 s.", "Its runs, timed or not, include those on the perfect crystal, and any on an element, but not those behind its hull of competing phases."]}}